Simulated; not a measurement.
{"formula": "MgZnGe", "space_group": "P4/nmm", "property": "relaxed structure and formation energy", "method": {"name": "r²SCAN", "program": "dft", "known_error": "On alloys and other crystals with few anions or none in our tests, it missed measured formation enthalpies by 0.05 eV per atom and volumes by 1.5% on average. Its competing phases and elements may have used any of our builds. Put on one zero, their energies agreed within 0.13 meV per atom in nine of ten, but about one magnetic run in fifty ended in another state."}, "notes": ["A learned potential took the relaxation's first steps, and DFT finished it. No distortion of lower symmetry was looked for, except any that an order of spins or orbitals brings, so the crystal may be unstable against one.", "The hull is built from a list of measured and predicted phases of these elements, in the same method. Most of those were relaxed by a learned potential and then loosely by DFT, which in a few left the potential's cell as it was.", "The states at the Fermi level are averaged over about 0.1 eV.", "The formation energy is relative to hcp Mg, hcp Zn and diamond Ge."], "values": {"formation_energy_eV_per_atom": -0.116, "energy_above_hull_meV_per_atom": 61, "cohesive_energy_eV_per_atom": 2.47, "band_gap_eV": 0.0, "states_at_fermi_level_per_eV_per_atom": 0.22, "unenhanced_sommerfeld_coefficient_mJ_per_K2_per_mol_of_atoms": 0.52, "density_g_per_cm3": 5.01, "volume_Å3_per_atom": 17.94, "magnetic_order": "none", "dimensions_of_bonding": 3, "is_polar": false, "nearest_neighbours_Å": {"Zn–Ge": 2.61, "Mg–Ge": 2.7}, "neighbours": {"Mg": "5 Ge (1 at 2.70 and 4 at 2.92 Å) and 4 Zn at 3.02 Å", "Zn": "4 Ge at 2.61 Å, 4 Zn at 2.85 Å and 4 Mg at 3.02 Å", "Ge": "4 Zn at 2.61 Å and 5 Mg (1 at 2.70 and 4 at 2.92 Å)"}, "shortest_distances_of_other_pairs_Å": {"Mg–Mg": 3.54}, "lowest_mixture_of_other_formulas": [{"formula": "Mg2Ge", "space_group": "Fm-3m", "share_of_atoms": 0.409, "formation_energy_eV_per_atom": -0.351, "structure_is_from": "the Materials Project"}, {"formula": "Mg2Zn11", "space_group": "Pm-3", "share_of_atoms": 0.394, "formation_energy_eV_per_atom": -0.084, "structure_is_from": "the Materials Project"}, {"formula": "Ge", "share_of_atoms": 0.197}], "energy_above_that_mixture_meV_per_atom": 61}, "structure": {"origin_choice": 2, "cell": {"a": 4.037, "c": 6.603}, "sites": [["Mg", "2c", 0.25, 0.25, 0.3411], ["Zn", "2a", 0.75, 0.25, 0], ["Ge", "2c", 0.25, 0.25, 0.7498]], "relaxed_in": "r²SCAN", "before_relaxation": {"source": "a calculated one from the Alexandria database", "space_group": "P4/nmm", "origin_choice": 2, "cell": {"a": 4.053, "c": 6.759}, "sites": [["Mg", "2c", 0.25, 0.25, 0.3421], ["Zn", "2a", 0.75, 0.25, 0], ["Ge", "2c", 0.25, 0.25, 0.7471]]}}, "notes_on_the_results": {"notes": ["Another structure of this formula, one from Alexandria in space group Pnma, lies 25 meV per atom below the crystal. That structure has a formation energy of −0.141 eV per atom and 17.6 Å³ per atom, and is listed with 12 atoms in its primitive cell. On its own mesh of k-points, that structure's gap is zero in r²SCAN.", "No lower state came from starting with parallel spins.", "Its electrons could fill whole bands, but these overlap the next by at least 1.24 eV."]}, "run_times": {"relaxation_and_ground_state": ["The learned potential PET-MAD, first guess at the structure, which DFT may not use (6 atoms): 13 s on 4 vCPUs (Intel Xeon).", "r²SCAN single point, 5 runs (6 atoms): from 5 s (294 k-points, light settings) to 16 s (96 k-points, spin-polarised) on 4 vCPUs (Intel Xeon), summing to 55 s.", "r²SCAN relaxation (6 atoms, 384 k-points, 5 steps): 13 s on 4 vCPUs (Intel Xeon).", "r²SCAN single point with band energies (6 atoms, 392 k-points, bands at 193 k-points): 17 s on 4 vCPUs (Intel Xeon).", "Together these used 6.5 vCPU-minutes."]}}